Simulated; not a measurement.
{"formula": "Na2CeYTe4", "space_group": "P2/m", "property": "band gap", "method": {"name": "HSE06, without phonons or spin–orbit coupling", "program": "dft", "known_error": "We have no test on such magnets, and in our tests on 44 magnetic insulators of 3d metals HSE06 missed the measured gap by 0.7 eV on average."}, "notes": ["Whether the gap is direct is judged in the zone of the magnetic cell, which is twice as large as the crystal's primitive cell and folds its bands.", "Spin–orbit coupling, which is left out, splits a partly filled f shell, and may change this gap markedly.", "The remaining notes are on the crystal's structure and ground state.", "r²SCAN leaves the 4f electron of trivalent Ce at the Fermi level, which can make an insulator a metal. A partly filled 4f shell has several states in r²SCAN, and a calculation can end in one that is up to 0.1 eV per atom above the lowest.", "r²SCAN+rVV10 can choose the wrong magnetic order, or give one to a crystal that really has none."], "caution": "The crystal's structure or ground state is in some doubt; see the notes after the results.", "values": {"band_gap_eV": 1.95, "gap_type": "direct", "least_direct_gap_eV": 1.95, "band_gap_with_spin_orbit_eV": null}, "structure": {"cell": {"a": 7.775, "b": 4.485, "c": 7.853, "beta": 109.22}, "sites": [["Na", "1a", 0, 0, 0], ["Na", "1e", 0.5, 0.5, 0], ["Ce", "1f", 0, 0.5, 0.5], ["Y", "1g", 0.5, 0, 0.5], ["Te", "2m", 0.2554, 0, 0.7417], ["Te", "2n", 0.2619, 0.5, 0.2626]], "relaxed_in": "r²SCAN+rVV10", "starting_structure": "a calculated one from the Alexandria database"}, "ground_state": {"method": "r²SCAN+rVV10", "program": "dft", "energy_above_hull_meV_per_atom": 4, "band_gap_eV": 0.93, "band_gap_with_spin_orbit_eV": 0.87, "magnetic_order": "antiferromagnetic", "kind_of_order_is_decided_in_this_method": false}, "notes_on_the_results": {"notes": ["HSE06 with spin–orbit coupling isn't set up here for magnets. The change that the coupling makes in r²SCAN+rVV10 would leave a gap of 1.89 eV, but what it does to this partly filled shell there needn't hold in HSE06.", "The remaining notes are on the crystal's structure and ground state.", "The magnetic order is undecided, since the lowest states are too close to rank with confidence.", "The gap depends on the order: in r²SCAN+rVV10 and on the same k-points, another state, with a net moment of 1.0 μB per formula unit, has a gap that is 0.06 eV narrower."]}, "run_times": {"this_property": ["HSE06 single point with band energies (16 atoms, 20 k-points, bands at 7 k-points, spin-polarised): 22 min on 16 vCPUs (Intel Xeon)."]}}